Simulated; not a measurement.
{"formula": "LaAu8Al4", "space_group": "I4/mmm", "property": "plasma frequency and Fermi velocity", "method": {"name": "r²SCAN", "program": "The DFT code and BoltzTraP2 26.3.1", "known_error": "In our tests on 28 metals, its plasma frequencies missed the measured ones by 13% in the median and were mostly too high, most of all in the magnets Fe and FeSn, at 1.7 and 2.6 times the measured."}, "notes": ["BoltzTraP2 interpolated the bands from 1503 irreducible k-points. The sums over the Fermi surface are at 300 K, without spin–orbit coupling. The plasma frequency is Drude's, unscreened. All electrons are taken to have one mean free path λ, which isn't calculated. Correlations that make electrons heavier are left out."], "values": {"plasma_frequency_eV": 4.89, "rms_fermi_velocity_1e5_m_per_s": 6.68, "resistivity_times_mean_free_path_1e-16_ohm_m2": 14.9, "lowest_plasma_frequency_eV": 4.46, "highest_plasma_frequency_eV": 5.64, "resistivity_times_mean_free_path_along_best_axis_1e-16_ohm_m2": 11.6, "resistivity_times_mean_free_path_along_worst_axis_1e-16_ohm_m2": 17.3}, "structure": {"cell": {"a": 9.24, "c": 5.487}, "sites": [["La", "2a", 0, 0, 0], ["Au", "8i", 0.3311, 0, 0], ["Au", "8j", 0.2797, 0.5, 0], ["Al", "8f", 0.25, 0.25, 0.25]], "relaxed_in": "r²SCAN", "starting_structure": "a calculated one from the Alexandria database"}, "ground_state": {"method": "r²SCAN", "program": "dft", "energy_above_hull_meV_per_atom": 18, "magnetic_order": "none"}, "notes_on_the_results": {"notes": ["The plasma frequency is 4.46 eV in the ab plane and 5.64 along c, with a root mean square of 4.89. On their own k-mesh, these sums have 0.37 states per eV and atom at the Fermi level.", "The resistivity times λ is 17.3 × 10⁻¹⁶ Ω m² in the ab plane and 11.6 along c, with a harmonic mean of 14.9."]}, "run_times": {"this_property": ["r²SCAN single point with band energies (13 atoms, 180 k-points, bands at 42 k-points): 23 s on 4 vCPUs (AMD EPYC).", "r²SCAN single point with band energies, 9 runs (13 atoms, 180 k-points): from 10 s (bands at 94 k-points) to 46 s (bands at 320 k-points) on 16 vCPUs, summing to 4.4 min.", "BoltzTraP2, band interpolation and Boltzmann transport, 5 runs (13 atoms, 8 bands): from 8 s (94 irreducible k-points) to 26 s (1,503 irreducible k-points) on 4 vCPUs (AMD EPYC), summing to 72 s.", "Together these used 77 vCPU-minutes."]}}